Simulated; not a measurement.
{"formula": "CrOCl", "space_group": "Pmmn", "property": "effective masses", "method": {"name": "r²SCAN+U+rVV10 without spin–orbit coupling or phonons, as the bare bands' conductivity masses, averaged over each edge's carriers at 300 K", "program": "The DFT code and BoltzTraP2 26.3.1", "known_error": "We have no test on magnets, whose masses depend strongly on the functional and the U."}, "notes": ["The layers lie in the ab plane.", "A carrier's mass is the harmonic mean over directions.", "The distance to the next band is the least at one k-point, among the states within 0.1 eV of the edge.", "A density-of-states mass is that of one band with both spins which would hold as many carriers.", "The moments are held in their order, which a real crystal may have lost at 300 K. Another order, even of nearly the same energy, can halve or double a heavy mass.", "These masses can depend strongly on the U, and with the same U two codes differed by a quarter in one of our tests. Real carriers in such a crystal may hop as small polarons, which are left out.", "Coordinates of k are in the reciprocal axes of the conventional cell.", "The remaining notes are on the crystal's structure and ground state.", "In our tests on oxides, the gap in r²SCAN with a U missed measured ones by 0.5 eV on average, and was about as often too wide as too narrow.", "r²SCAN+U+rVV10 can choose the wrong magnetic order, or give one to a crystal that really has none."], "caution": "Some of these results are doubtful; see the notes after them.", "structure": {"origin_choice": 2, "cell": {"a": 3.19, "b": 3.858, "c": 7.706}, "sites": [["Cr", "2a", 0.25, 0.25, 0.1091], ["O", "2b", 0.25, 0.75, 0.0538], ["Cl", "2b", 0.25, 0.75, 0.6713]], "relaxed_in": "r²SCAN+U+rVV10 (U = 1 eV on Cr)", "starting_structure": "a calculated one from the Materials Project"}, "values": {"electron_mass_mₑ": 1.9, "electron_masses_by_direction_mₑ": {"along b": 1.2, "along a": 1.7, "along c": 7.9}, "electron_mass_within_layers_mₑ": 1.4, "electron_density_of_states_mass_mₑ": 2.2, "effective_density_of_conduction_states_at_300_K_per_cm3": 8.2e+19, "conduction_bottom_at": "near k = (0.3, 0, 0.5)", "distance_to_the_next_conduction_band_of_its_spin_eV": 0.16, "distance_to_the_conduction_bottom_of_the_other_spin_eV": 0.96, "hole_mass_mₑ": 1.2, "hole_masses_by_direction_mₑ": {"along b": 0.58, "along c": 2.3, "along a": 2.7}, "hole_mass_within_layers_mₑ": 0.95, "hole_density_of_states_mass_mₑ": 0.94, "effective_density_of_valence_states_at_300_K_per_cm3": 2.3e+19, "valence_top_at": "zone-boundary point k = (0, 0, 0.5)", "distance_to_the_next_valence_band_of_its_spin_eV": 0.45, "distance_to_the_valence_top_of_the_other_spin_eV": 1.61}, "ground_state": {"method": "r²SCAN+U+rVV10", "program": "dft", "energy_above_hull_meV_per_atom": 24, "magnetic_order": "ferromagnetic", "kind_of_order_is_decided_in_this_method": false}, "notes_on_the_results": {"notes": ["The gap of these bands, 1.87 eV, is well under HSE06's, 3.29, but HSE06 can overstate the gaps of such compounds, so either may be the nearer.", "The remaining notes are on the crystal's structure and ground state.", "The magnetic order is undecided, since the lowest states are too close to rank with confidence.", "The gap depends on the order: in r²SCAN+U+rVV10 and on the same k-points, another state, with opposed spins and no net moment, has a gap that is 0.10 eV wider."]}, "run_times": {"this_property": ["r²SCAN+U+rVV10 single point with band energies, 5 runs (6 atoms, 448 k-points, spin-polarised): from 8 s (bands at 291 k-points) to 14 s (bands at 320 k-points) on 16 vCPUs (AMD EPYC), summing to 56 s.", "r²SCAN+U+rVV10 single point with band energies (6 atoms, 448 k-points, bands at 1 k-point, spin-polarised): 21 s on 4 vCPUs (AMD EPYC).", "BoltzTraP2, band interpolation and Boltzmann transport (6 atoms, 5 bands, 609 irreducible k-points): 13 s on 4 vCPUs (AMD EPYC).", "Together these used 17 vCPU-minutes."]}}